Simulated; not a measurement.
{"formula": "Mg3CdSe4", "space_group": "P-43m", "property": "band gap under pressure", "method": {"name": "r²SCAN+rVV10, from cells of slightly less and more volume with the shape and atoms relaxed, at 0 K", "program": "dft", "known_error": "In our tests of r²SCAN on nine mostly stiff crystals without moments, the gap's dE/d ln V was on average 1.0 eV from the measured one and its dE/dP 7 meV per GPa, though a soft crystal's error per GPa can be many times that."}, "notes": ["The remaining notes are on the crystal's structure and ground state.", "The gap in r²SCAN+rVV10 is typically 20 to 30% too narrow, by our tests."], "structure": {"cell": {"a": 5.97}, "sites": [["Mg", "3c", 0, 0.5, 0.5], ["Cd", "1a", 0, 0, 0], ["Se", "4e", 0.2556, 0.2556, 0.2556]], "relaxed_in": "r²SCAN+rVV10", "starting_structure": "a calculated one, made by putting other elements into a structure from the Materials Project or the Crystallography Open Database and relaxing it with the learned potential PET-OMat"}, "values": {"gap_slope_with_pressure_meV_per_GPa": 73.8, "gap_slope_with_log_volume_eV": -3.8, "least_direct_gap_slope_with_log_volume_eV": -3.8, "hydrostatic_bulk_modulus_GPa": 51.4}, "ground_state": {"method": "r²SCAN+rVV10", "program": "dft", "energy_above_hull_meV_per_atom": 19, "band_gap_eV": 2.6, "magnetic_order": "none"}, "notes_on_the_results": {"notes": ["With 2% less and more volume (steps of 0.02 in ln V), and the shape and atoms relaxed, the pressure changes by +1.07 and −0.99 GPa, which is a bulk modulus of 51.4 GPa.", "The r²SCAN+rVV10 gap changes by +76 meV when squeezed and by −76 meV when stretched, so dE/d ln V is −3.80 eV and dE/dP is 73.8 meV per GPa.", "The gap stays direct, so the least direct gap has nearly the same slope."]}, "run_times": {"this_property": ["r²SCAN+rVV10 relaxation in a fixed cell, 2 runs (8 atoms, 256 k-points): 7 s (1 step) and 9 s (2 steps) on 16 vCPUs (AMD EPYC).", "r²SCAN+rVV10 relaxation in a fixed cell (8 atoms, 256 k-points, 2 steps): 17 s on 4 vCPUs (AMD EPYC).", "r²SCAN+rVV10 single point with band energies, 3 runs (8 atoms, 54 k-points, bands at 26 k-points): 10 to 12 s each on 4 vCPUs (AMD EPYC), summing to 33 s.", "Together these used 7.6 vCPU-minutes."]}}